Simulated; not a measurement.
{"formula": "VSI", "space_group": "P2_1/m", "property": "band gap", "method": {"name": "HSE06, without phonons or spin–orbit coupling", "program": "dft", "known_error": "In our tests on 44 magnetic insulators of 3d metals, HSE06 missed the measured gap, mostly an edge of absorption, by 0.7 eV on average, and was usually too wide."}, "notes": ["The least direct gap is taken within one spin.", "Spin–orbit coupling, which is left out, may narrow or close this gap.", "In our tests on 207 iodides, it took 0.2 eV off the gap in the median, and up to 0.5.", "HSE06's band edges were sought on its k-mesh, at points where the ground state's bands lie at or near their edges, and where its own levels pointed to a narrower gap. So a place that symmetry doesn't fix is usually taken from those bands, and is only rough.", "HSE06 can hold up moments and open a false gap in a compound that is really a metal, as many with one d electron or a mixed valence are.", "HSE06 with spin–orbit coupling isn't set up here for magnets.", "Coordinates of k are in the reciprocal axes of the conventional cell.", "The remaining notes are on the crystal's structure and ground state.", "Without a U, r²SCAN+rVV10 can turn an insulating oxide or halide with moments into a metal.", "r²SCAN+rVV10 can give a metal moments that are too large, or that the real one lacks, and can choose the wrong order.", "r²SCAN's large moments on V made several metals' volumes over 5% too large in our tests."], "values": {"band_gap_eV": 0.18, "gap_type": "indirect", "valence_top_at": "Γ", "conduction_bottom_at": "zone-boundary point k = (0.5, 0, 0)", "least_direct_gap_eV": 0.74, "least_direct_gap_at": "near k = (0.29, 0, −0.24)", "band_gap_with_spin_orbit_eV": null}, "structure": {"cell": {"a": 3.784, "b": 4.704, "c": 8.602, "beta": 92.73}, "sites": [["V", "2e", 0.2057, 0.25, 0.1016], ["S", "2e", 0.6983, 0.25, 0.9259], ["I", "2e", 0.7377, 0.25, 0.3382]], "relaxed_in": "r²SCAN+rVV10", "starting_structure": "a calculated one from the Alexandria database"}, "ground_state": {"method": "r²SCAN+rVV10", "program": "dft", "energy_above_hull_meV_per_atom": 43, "band_gap_eV": 0.0, "band_gap_with_spin_orbit_eV": 0.0, "magnetic_order": "ferromagnetic"}, "notes_on_the_results": {"notes": ["Both edges belong to the majority spin."]}, "run_times": {"this_property": ["HSE06 single point with band energies, 6 runs (6 atoms, 96 k-points, spin-polarised): from 52 s (bands at 10 k-points) to 84 s (bands at 9 k-points) on 16 vCPUs (Intel Xeon), summing to 6.3 min.", "PBEsol+U single point, 2 runs (6 atoms, 16 k-points, spin-polarised): 8 s each on 4 vCPUs (Intel Xeon).", "PBEsol+U search for the lowest filling of the orbitals (6 atoms, 16 k-points, spin-polarised, light settings): 29 s on 4 vCPUs (Intel Xeon).", "Together these used 1.7 vCPU-hours."]}}